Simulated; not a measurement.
{"formula": "Rb2VO(P2O7)", "space_group": "P2_12_12_1", "property": "electric field gradients and quadrupole couplings", "method": {"name": "r²SCAN+U (U = 1 eV on V)", "program": "dft", "known_error": "In our tests on 74 crystals, none a known magnet or with a U, 83 quadrupole couplings lay typically 10% from the measured ones, but small ones can be far off, and in four salts with nearly degenerate d orbitals Fe's Mössbauer splittings were mostly 1.6 to 3 times too large."}, "notes": ["The gradients are for atoms at rest. Vzz is the tensor's principal value of largest size. A coupling is the size of eQVzz/h, for the isotope's tabulated quadrupole moment Q (Stone, IAEA, INDC(NDS)-0833, 2021). A site's number counts its element's sites in the structure's order.", "The gradients are those of the magnetic state, whose order, uneven filling of the orbitals or slight distortion can give a site a gradient or an asymmetry that the structure's symmetry forbids. Where it makes a site's atoms differ, the largest is given. An NQR line leaves out the hyperfine field of that order, which would split it.", "The remaining notes are on the crystal's structure and ground state.", "r²SCAN+U can choose the wrong magnetic order, or give one to a crystal that really has none.", "A U can give moments to a compound with one d electron that really has none, as it does the metal SrVO₃, and VO₂, whose ions really pair."], "caution": "Some of these results are doubtful; see the notes after them.", "structure": {"cell": {"a": 7.078, "b": 9.113, "c": 12.975}, "sites": [["Rb", "4a", 0.2269, 0.1702, 0.4079], ["Rb", "4a", 0.2285, 0.6085, 0.5912], ["V", "4a", 0.2471, 0.2414, 0.8081], ["P", "4a", 0.0056, 0.0282, 0.6521], ["P", "4a", 0.088, 0.0118, 0.1627], ["O", "4a", 0.0104, 0.6591, 0.3197], ["O", "4a", 0.0289, 0.9248, 0.0712], ["O", "4a", 0.055, 0.5609, 0.9553], ["O", "4a", 0.0542, 0.1694, 0.7123], ["O", "4a", 0.0908, 0.9254, 0.2647], ["O", "4a", 0.1335, 0.4379, 0.7834], ["O", "4a", 0.1765, 0.195, 0.9204], ["O", "4a", 0.1954, 0.9299, 0.6494]], "relaxed_in": "r²SCAN+U (U = 1 eV on V)", "starting_structure": "a measured one from the Crystallography Open Database"}, "values": {"sites": {"Rb1": {"Vzz_1e21_V_per_m2": -2.15, "asymmetry": 0.79, "isotope": "87Rb", "quadrupole_coupling_size_MHz": 6.94, "highest_NQR_line_MHz": 3.82}, "Rb2": {"Vzz_1e21_V_per_m2": -2.86, "asymmetry": 0.22, "isotope": "87Rb", "quadrupole_coupling_size_MHz": 9.23, "highest_NQR_line_MHz": 4.65}, "V": {"Vzz_1e21_V_per_m2": 8.75, "asymmetry": 0.12, "Vzz_axis": "towards a neighbouring O", "isotope": "51V", "quadrupole_coupling_size_MHz": 11.0, "highest_NQR_line_MHz": 2.35}, "P1": {"Vzz_1e21_V_per_m2": 5.5, "asymmetry": 0.8}, "P2": {"Vzz_1e21_V_per_m2": 6.13, "asymmetry": 0.72}, "O1": {"Vzz_1e21_V_per_m2": 9.7, "asymmetry": 0.09, "isotope": "17O", "quadrupole_coupling_size_MHz": 6.0, "highest_NQR_line_MHz": 1.8}, "O2": {"Vzz_1e21_V_per_m2": 7.64, "asymmetry": 0.14, "isotope": "17O", "quadrupole_coupling_size_MHz": 4.73, "highest_NQR_line_MHz": 1.41}, "O3": {"Vzz_1e21_V_per_m2": 7.75, "asymmetry": 0.09, "isotope": "17O", "quadrupole_coupling_size_MHz": 4.8, "highest_NQR_line_MHz": 1.44}, "O4": {"Vzz_1e21_V_per_m2": 9.29, "asymmetry": 0.14, "isotope": "17O", "quadrupole_coupling_size_MHz": 5.75, "highest_NQR_line_MHz": 1.72}, "O5": {"Vzz_1e21_V_per_m2": 9.09, "asymmetry": 0.46, "isotope": "17O", "quadrupole_coupling_size_MHz": 5.62, "highest_NQR_line_MHz": 1.63}, "O6": {"Vzz_1e21_V_per_m2": 9.45, "asymmetry": 0.53, "isotope": "17O", "quadrupole_coupling_size_MHz": 5.85, "highest_NQR_line_MHz": 1.67}, "O7": {"Vzz_1e21_V_per_m2": 0.83, "asymmetry": 0.88, "isotope": "17O", "quadrupole_coupling_size_MHz": 0.512, "highest_NQR_line_MHz": 0.138}, "O8": {"Vzz_1e21_V_per_m2": 12.4, "asymmetry": 0.6, "isotope": "17O", "quadrupole_coupling_size_MHz": 7.66, "highest_NQR_line_MHz": 2.17}}}, "ground_state": {"method": "r²SCAN+U", "program": "dft", "energy_above_hull_meV_per_atom": 0, "magnetic_order": "ferromagnetic", "kind_of_order_is_decided_in_this_method": false}, "notes_on_the_results": {"notes": ["Among the atoms of V, Vzz lies along 4 different directions.", "By Löwdin's projections, V's d orbitals hold 3.24 electrons, and dxy + dx²−y² − (dxz + dyz)/2 − dz² is +0.30, with z along the axis of Vzz. These counts move charge from anions to cations, so they compare only between sites with like neighbours, and to about 0.03 electron. A positive imbalance makes Vzz more positive, but uneven p orbitals, which aren't counted, often outweigh it.", "Where the asymmetry is near 1, Vzz's sign and axis say little.", "The remaining notes are on the crystal's structure and ground state.", "The magnetic order is undecided, since the lowest states are too close to rank with confidence.", "The electrons with a U may settle in several states, and this is the lowest that a search found in this cell."]}, "run_times": {"this_property": ["r²SCAN+U single point with electric field gradients (52 atoms, 48 k-points, spin-polarised): 2.0 min on 16 vCPUs (AMD EPYC).", "r²SCAN+U single point (52 atoms, 48 k-points, spin-polarised): 4.7 min on 16 vCPUs (AMD EPYC).", "Together these used 1.8 vCPU-hours."]}}